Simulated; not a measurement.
{"formula": "CuIrTeO6", "space_group": "C2/c", "property": "electric field gradients and quadrupole couplings", "method": {"name": "r²SCAN+U (U = 3 eV on Cu)", "program": "dft", "known_error": "These runs use the DFT code's usual PAW data, as the ground state did."}, "notes": ["The gradients are for atoms at rest. Vzz is the tensor's principal value of largest size. A coupling is the size of eQVzz/h, for the isotope's tabulated quadrupole moment Q (Stone, IAEA, INDC(NDS)-0833, 2021). A site's number counts its element's sites in the structure's order.", "Spin–orbit coupling is left out, which can move the gradients at and beside Ir and Te. In our tests it moved some heavy elements' by next to nothing, and Bi's in Bi₂Se₃ by over half.", "The gradients are those of the magnetic state, whose order, uneven filling of the orbitals or slight distortion can give a site a gradient or an asymmetry that the structure's symmetry forbids. Where it makes a site's atoms differ, the largest is given. An NQR line leaves out the hyperfine field of that order, which would split it.", "The gradient at Ir depends on how its open d shell is filled, which spin–orbit coupling, left out here, can change. In our tests on four salts of Fe with nearly degenerate d orbitals, the splittings were mostly 1.6 to 3 times too large.", "The remaining notes are on the crystal's structure and ground state.", "The magnetic orders were compared without spin–orbit coupling, which is strong on Ir, and can change which is lowest.", "r²SCAN+U can choose the wrong magnetic order, or give one to a crystal that really has none.", "With a U, an order of the d orbitals can distort a crystal far more than it really does."], "caution": "Some of these results are doubtful; see the notes after them.", "structure": {"cell": {"a": 5.285, "b": 8.73, "c": 8.865, "beta": 95.22}, "sites": [["Cu", "4a", 0, 0, 0], ["Ir", "4e", 0, 0.3273, 0.25], ["Te", "4e", 0, 0.6638, 0.25], ["O", "8f", 0.133, 0.4972, 0.1352], ["O", "8f", 0.1599, 0.1794, 0.6319], ["O", "8f", 0.1659, 0.1685, 0.1295]], "relaxed_in": "r²SCAN+U (U = 3 eV on Cu)", "starting_structure": "a calculated one from the Alexandria database"}, "values": {"sites": {"Cu": {"Vzz_1e21_V_per_m2": -19.9, "asymmetry": 0.55, "isotope": "63Cu", "quadrupole_coupling_size_MHz": 106, "highest_NQR_line_MHz": 55.5}, "Ir": {"Vzz_1e21_V_per_m2": 18.5, "asymmetry": 0.19, "Vzz_axis": "at 62° to its shortest bond (to O)", "isotope": "191Ir", "quadrupole_coupling_size_MHz": 365, "highest_NQR_line_MHz": 184}, "Te": {"Vzz_1e21_V_per_m2": 8.27, "asymmetry": 0.56}, "O1": {"Vzz_1e21_V_per_m2": -11.9, "asymmetry": 0.53, "isotope": "17O", "quadrupole_coupling_size_MHz": 7.36, "highest_NQR_line_MHz": 2.1}, "O2": {"Vzz_1e21_V_per_m2": -12.8, "asymmetry": 0.46, "isotope": "17O", "quadrupole_coupling_size_MHz": 7.95, "highest_NQR_line_MHz": 2.3}, "O3": {"Vzz_1e21_V_per_m2": -11.9, "asymmetry": 0.4, "isotope": "17O", "quadrupole_coupling_size_MHz": 7.39, "highest_NQR_line_MHz": 2.15}}}, "ground_state": {"method": "r²SCAN+U", "program": "dft", "energy_above_hull_meV_per_atom": 96, "magnetic_order": "ferromagnetic", "kind_of_order_is_decided_in_this_method": false}, "notes_on_the_results": {"notes": ["By Löwdin's projections in the DFT code, Ir's d orbitals hold 6.97 electrons, and dxy + dx²−y² − (dxz + dyz)/2 − dz² is +0.05, with z along the axis of Vzz. These counts move charge from anions to cations, so they compare only between sites with like neighbours, and to about 0.03 electron. A positive imbalance makes Vzz more positive, but uneven p orbitals, which aren't counted, often outweigh it.", "The gradient at Ir is less sure than the known error says.", "At Cu, Te, O1, O2 and O3, a coarser mesh of k-points may change the gradient by up to a quarter, or by 0.04 × 10²¹ V/m² where it is small.", "The remaining notes are on the crystal's structure and ground state.", "The crystal's relaxation began in space group P-31c with 18 atoms in the primitive cell, and didn't keep that symmetry.", "The magnetic order is undecided, since the lowest states are too close to rank with confidence.", "The electrons with a U may settle in several states, and this is the lowest that a search found in this cell.", "The crystal comes out as a metal with its U, which suits insulators: a U favours moments, and an order of charges or orbitals that would open a gap can be missed."]}, "run_times": {"this_property": ["r²SCAN+U single point with electric field gradients (18 atoms, 1,008 k-points, spin-polarised): 9.0 min on 16 vCPUs (Intel Xeon).", "r²SCAN+U single point with electric field gradients on a coarser k-mesh as a check (18 atoms, 500 k-points, spin-polarised): 3.6 min on 16 vCPUs (Intel Xeon).", "r²SCAN+U single point (18 atoms, 576 k-points, spin-polarised): 2.3 min on 16 vCPUs (AMD EPYC).", "Together these used 4.0 vCPU-hours."]}}